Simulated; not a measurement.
{"formula": "MgAgP", "space_group": "F-43m", "property": "orbital make-up of the electronic states", "method": {"name": "r²SCAN, with Löwdin's projections of the states", "program": "our DFT code", "known_error": "In our tests on 61 crystals, our DFT code and VASP agreed within 0.05 eV on a centre and 1 point on a share nine times in ten, but another choice of orbitals often changes a share by 10 to 60% of itself, and typically moves a centre by 0.1 eV, or by 0.3 for an early metal's d and 0.7 for a metal's p."}, "notes": ["Our DFT code projects the states on free atoms' orbitals, made orthogonal by Löwdin's method, and our own script averages over energy, so counts and shares are approximate.", "A shell's centre is the mean energy of the middle 80% of its filled states, over all its element's atoms, and its marks are the means around their 10% and 90% points. Its count includes its share of the bonds, so a formally empty shell has one too.", "Energies are from the valence-band top, and states are counted down to −12 eV, or −17 for P 3p. A shell may have gaps between its marks, so its centre is a mean and needn't be a level. Weight in a distant band can pull a mark far out, and the centre too.", "The shares of the highest filled and the lowest empty state are means over any states that are degenerate with them. Those within 0.3 eV can differ, since a flatter band nearby can outweigh that state."], "caution": "Some of these results are doubtful; see the notes after them.", "values": {"filled_shells": {"Ag 4d": {"electrons_per_atom": 9.9, "centre_eV": -4.97, "lower_mark_eV": -5.9, "upper_mark_eV": -3.1}, "P 3p": {"electrons_per_atom": 4.8, "centre_eV": -3.32, "lower_mark_eV": -5.9, "upper_mark_eV": -1.0}}, "shares_within_0.3_eV_of_the_valence_band_top_percent": {"P 3p": 76, "Ag 4d": 19, "the rest": 5}, "shares_within_0.3_eV_of_the_conduction_band_bottom_percent": {"P 3p": 12, "Ag 4d": 1, "the rest": 86}, "shares_of_the_highest_filled_state_percent": {"P 3p": 78, "Ag 4d": 19, "the rest": 3}, "shares_of_the_lowest_empty_state_percent": {"the rest": 100}}, "structure": {"cell": {"a": 6.103}, "sites": [["Mg", "4a", 0, 0, 0], ["Ag", "4b", 0.5, 0.5, 0.5], ["P", "4c", 0.25, 0.25, 0.25]], "relaxed_in": "r²SCAN", "starting_structure": "a calculated one from the Alexandria database"}, "ground_state": {"method": "r²SCAN", "program": "our DFT code", "energy_above_hull_meV_per_atom": 73, "magnetic_order": "none"}, "notes_on_the_results": {"notes": ["At the conduction-band bottom the band is so light that few k-points lie near it, so the shares within 0.3 eV of it may be off by 10 points.", "The rest of the states lies in shells that aren't named, such as most elements' outer s, or in no orbital, as between the atoms. At the conduction-band bottom it is so large that the named shells are a poor description. Most metals' empty p shells aren't projected on, so their neighbours' counts and shares take in part of that weight.", "The remaining notes are on the crystal's structure and ground state.", "In r²SCAN, a gap as narrow as this crystal's is often half the real one, or less."]}, "run_times": {"this_property": ["Our DFT code, r²SCAN single point with density of states (3 atoms, 8×8×8 k-mesh, 16×16×16 k-mesh for the density of states): 8 s on 4 vCPUs (AMD EPYC)."]}}